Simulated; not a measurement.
{"formula": "Ba2NF", "space_group": "R-3m", "property": "infrared spectrum", "method": {"name": "r²SCAN, from the harmonic vibrations at Γ and the Born charges", "program": "dft", "known_error": "In our tests of r²SCAN on 200 measured infrared and Raman lines of 41 crystals, half of the frequencies were within 1.6% and nine in ten within 7%, soft ones worst, but no intensity was compared with a measurement."}, "notes": ["By symmetry, the optical modes are A1g + Eg, seen in Raman spectra alone; and 2A2u + 2Eu, seen in infrared spectra alone.", "The lines are at their harmonic, transverse frequencies. Stability away from Γ wasn't calculated. Intensities are areas, averaged over directions and for a mole of the formula as it's written. A relative one has the largest as 100, and is null where symmetry forbids the line. Brackets give the direction of the field that is absorbed. Only the main shares of the kinetic energy are given. A line with no motion named may still stretch bonds.", "The remaining notes are on the crystal's structure and ground state.", "The gap in r²SCAN is typically 20 to 30% too narrow, by our tests."], "caution": "Some of these results are doubtful; see the notes after them.", "values": {"infrared_active_lines": 4, "strongest_line_cm-1": 53, "its_intensity_km_per_mol": 1998, "total_intensity_km_per_mol": 3352, "highest_polar_longitudinal_frequency_cm-1": 436, "lines": [{"frequency_cm-1": 53, "symmetry": "Eu (⊥ c)", "relative_intensity": 100, "raman_active": false, "kinetic_energy": "F 55%, N 34%", "motion": "stretches Ba–F and Ba–N"}, {"frequency_cm-1": 62, "symmetry": "Eg", "relative_intensity": null, "raman_active": true, "kinetic_energy": "Ba 100%"}, {"frequency_cm-1": 122, "symmetry": "A2u (∥ c)", "relative_intensity": 22, "raman_active": false, "kinetic_energy": "F 86%", "motion": "stretches Ba–F"}, {"frequency_cm-1": 153, "symmetry": "A1g", "relative_intensity": null, "raman_active": true, "kinetic_energy": "Ba 100%"}, {"frequency_cm-1": 177, "symmetry": "Eu (⊥ c)", "relative_intensity": 36, "raman_active": false, "kinetic_energy": "N 62%, F 38%", "motion": "stretches Ba–N"}, {"frequency_cm-1": 390, "symmetry": "A2u (∥ c)", "relative_intensity": 10, "raman_active": false, "kinetic_energy": "N 90%", "motion": "stretches Ba–N"}]}, "structure": {"cell": {"a": 3.995, "c": 19.915}, "sites": [["Ba", "6c", 0, 0, 0.2578], ["N", "3a", 0, 0, 0], ["F", "3b", 0, 0, 0.5]], "relaxed_in": "r²SCAN", "starting_structure": "a calculated one from the Materials Project"}, "ground_state": {"method": "r²SCAN", "program": "dft", "energy_above_hull_meV_per_atom": 0, "magnetic_order": "none"}, "notes_on_the_results": {"notes": ["The Born charges, as means over directions and each element's atoms, are 2.59 for Ba, −3.39 for N and −1.80 for F.", "The polar mode at 53 cm⁻¹ is so soft that a small error in the forces would move it far.", "The remaining notes are on the crystal's structure and ground state.", "Learned potentials relaxed some other structures of this formula and put them higher, and DFT didn't calculate them, so one may still be lower."]}, "run_times": {"this_property": ["r²SCAN DFPT Γ-point phonons, permittivity and Born charges with their ground state (4 atoms, 256 k-points, 256-point k-mesh for the field's response in a reduced basis): 51 s on 16 vCPUs (Intel Xeon)."]}}